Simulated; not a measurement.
{"formula": "Rb2Cr3As3", "space_group": "Amm2", "property": "magnetic ground state among collinear orders", "method": {"name": "r²SCAN", "program": "dft", "known_error": "On metals of V to Ni other than oxides and halides in our tests, it told rightly whether a magnet has a net moment or is an antiferromagnet in 82 of 96, made strong magnets' net moments 14% too large on average, and gave moments to 13 of 22 that have no magnetic order. Its competing phases and elements may have used one too. Put on one zero, their energies agreed within 0.13 meV per atom in nine of ten, but about one magnetic run in fifty ended in another state."}, "notes": ["The moments are spins alone, and a site's is that within a sphere whose radius is about 0.4 of its atom's shortest bond.", "A label such as Cr4 counts that element's sites, in the structure's order.", "Moments that are too large can reverse the polarisation's sign, as they do in iron.", "r²SCAN puts the magnetic metals Cr, Fe and Co too low in energy beside many of their compounds, so one that has been made can seem unstable, most of all where that element is among its competing phases.", "In our tests r²SCAN made most magnetic metals' net moments too large, a few by over half. A weak moment can be several times too large, and even a large one may not be real.", "r²SCAN's large moments on Cr made several metals' volumes over 5% too large in our tests."], "caution": "Some of these results are doubtful; see the notes after them.", "values": {"magnetic_order": "ferrimagnetic", "kind_of_order_is_decided_in_this_method": true, "net_moment_μB_per_formula_unit": 2.71, "magnetisation_T": 0.15, "site_moments_μB": {"Cr4": 2.84, "Cr2": -2.91, "Cr3": 2.86, "Cr1": -2.92, "As4": -0.12, "As2": -0.05, "As3": -0.12, "As1": -0.06}, "spin_polarisation_at_fermi_level_percent": -15, "list_of_orders": [{"order": "the ground state's order (spins opposed in 2/3 of the Cr–Cr pairs at 2.85 Å, 2/3 at 3.15 Å and none at 4.21 Å)", "energy_meV_per_magnetic_atom": -107}, {"order": "spins opposed in 2/3 of the Cr–Cr pairs at 2.85 Å, 2/3 at 3.15 Å and 1/3 at 4.21 Å", "energy_meV_per_magnetic_atom": -97}, {"order": "spins opposed in 1/3 of the Cr–Cr pairs at 2.85 Å, 2/3 at 3.15 Å and 2/3 at 4.21 Å", "energy_meV_per_magnetic_atom": -43}, {"order": "spins opposed in 2/3 of the Cr–Cr pairs at 2.85 Å, none at 3.15 Å and 2/3 at 4.21 Å", "energy_meV_per_magnetic_atom": -42}, {"order": "spins opposed in all of the Cr–Cr pairs at 2.85 Å, none at 3.15 Å and all at 4.21 Å", "energy_meV_per_magnetic_atom": 0}]}, "structure": {"cell": {"a": 4.393, "b": 10.475, "c": 17.835}, "sites": [["Rb", "2a", 0, 0, 0], ["Rb", "2b", 0.5, 0, 0.2105], ["Rb", "4d", 0, 0.192, 0.8062], ["Cr", "2a", 0, 0, 0.621], ["Cr", "2b", 0.5, 0, 0.4574], ["Cr", "4d", 0, 0.143, 0.4916], ["Cr", "4e", 0.5, 0.147, 0.5905], ["As", "2a", 0, 0, 0.3771], ["As", "2b", 0.5, 0, 0.7023], ["As", "4d", 0, 0.2489, 0.6194], ["As", "4e", 0.5, 0.2463, 0.4604]], "relaxed_in": "r²SCAN", "starting_structure": "a calculated one from the Materials Cloud three-dimensional crystals database, as copied in the data set Massive Atomic Diversity"}, "ground_state": {"method": "r²SCAN", "program": "dft", "energy_above_hull_meV_per_atom": 10}, "notes_on_the_results": {"notes": ["By their coarse meshes of k-points, the list's energies can be several meV off.", "The polarisation is averaged over about 0.1 eV, and is negative since it favours the minority spin.", "The crystal's relaxation began in space group P-6m2 with 16 atoms in the primitive cell, and didn't keep that symmetry.", "Spins are opposed in all of the Cr2–Cr3 pairs at 2.73 Å and in all of the Cr1–Cr4 pairs at 2.74 Å.", "This is the lowest state found from 18 collinear starts. The list's distances and energies, per Cr, are from rougher runs with fewer k-points, on the structure relaxed from parallel spins. With the two compared states relaxed and with the full k-points, this state lies 150 meV per Cr below the state that parallel spins led to. Some spins of a parallel start turned over by themselves, so there is no relaxed parallel state to compare with. The list leaves out further states, from −35 up.", "By our own fit to the orders' energies, the couplings compete. So a non-collinear order, which this search leaves out, is likely to be lower."]}}